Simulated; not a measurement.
{"formula": "Ca2PtZn5", "space_group": "Cmcm", "property": "optical response and colour of a metal", "method": {"name": "r²SCAN", "program": "dft", "known_error": "In our tests on 21 metals, its reflectance near 633 nm missed the measured one by 4 percentage points in the median, but by 19 to 28 in copper, TiN and AuAl₂, and in an earlier test by 38 in VN."}, "notes": ["The spectrum is that of independent particles, without local fields or spin–orbit coupling. The free electrons' damping isn't calculated, but taken as 0.1 eV. The transitions between bands are smeared by 0.1 eV, and their lifetimes, which would smooth peaks and dips, are left out.", "A reflectance is a flat surface's at normal incidence, and the colour is that of its mirror reflection in daylight. They and ε are means over polarisations. The film is free-standing and has that mean ε, and the sunlight is AM1.5G. The sphere is far smaller than the wavelength, and a value for a range is a mean over photon energy.", "The lowest plasmon is taken as the first energy at which ε₁ rises through zero with an ε₂ under 2, or under 5 if that zero is sharp. The strongest peak of energy loss can lie far higher. Over 8 eV ε₁ often grazes zero, so the plasmon can be many eV wide, and another zero could have counted. Its energy hasn't been tested against measurement."], "structure": {"cell": {"a": 4.317, "b": 15.892, "c": 8.925}, "sites": [["Ca", "4a", 0, 0, 0], ["Ca", "4c", 0, 0.1914, 0.25], ["Pt", "4c", 0, 0.5581, 0.25], ["Zn", "4c", 0, 0.3986, 0.25], ["Zn", "8f", 0, 0.188, 0.6109], ["Zn", "8f", 0, 0.3476, 0.5196]], "relaxed_in": "r²SCAN", "starting_structure": "a calculated one from the Alexandria database"}, "values": {"unscreened_plasma_energy_of_free_electrons_eV": 4.28, "least_unscreened_plasma_energy_over_polarisations_eV": 3.85, "polarisation_of_plasmon_and_onset": "along c", "lowest_plasmon_eV": 10.72, "interband_onset_eV": null, "reflectance_percent": {"450 nm": 65, "550 nm": 71, "633 nm": 71, "650 nm": 72}, "permittivity_at_633_nm": {"ε1": -13, "ε2": 15}, "interband_ε2": {"0.5 eV": 99, "0.75 eV": 64, "1 eV": 59, "1.25 eV": 40, "1.5 eV": 25, "2 eV": 15, "3 eV": 7.1, "5 eV": 4.3}, "plasmonic_quality_−ε1/ε2_at_633_nm": 0.88, "colour_CIELAB": {"L*": 87, "a*": -2, "b*": 5, "C*": 5}, "sunlight_absorbed_by_an_opaque_piece_percent": 27, "daylight_through_a_10_nm_film_percent": 28, "width_of_hyperbolic_range_eV": 0.0, "absorption_of_a_small_sphere_in_water_um2_per_um3": {"400 to 700 nm": 20, "700 to 1350 nm": 3.5}, "mean_interband_ε2_from_800_to_2500_nm": 54}, "ground_state": {"method": "r²SCAN", "program": "dft", "energy_above_hull_meV_per_atom": 61, "magnetic_order": "none"}, "notes_on_the_results": {"notes": ["The free electrons' plasma energy is 4.28 eV (4.3 along a, 3.9 along b and 4.7 along c). The plasmon is given for light polarised along c, where the crystal conducts best. With the transitions between bands, the lowest plasmon lies at 10.72 eV, where that polarisation's ε₁ rises through zero and ε₂, with the free electrons' part, is 0.86.", "For light polarised along c, the ε₂ of the transitions between bands is already over 1 at 0.3 eV, the lowest energy that is looked at, so no onset is given. A clear window, in which it stays under 1 just above the plasmon, is looked for only where the plasmon lies under 5 eV.", "At 633 nm, by axis, ε is −2.1 + 20i along a, −17 + 13i along b and −21 + 12i along c. Depending on the polarisation, it reflects 56% along a, 76% along b and 82% along c, a contrast of 26 points.", "The absorption of a small sphere of it in water has no strong, clear peak between 0.5 and 5 eV, but rises to 121 μm² per μm³ by 5 eV. The sphere's plasmon needs ε₁ near −3.5 and a small ε₂."]}, "run_times": {"this_property": ["r²SCAN single point with independent-particle optics (16 atoms, 240 k-points, 60-point k-mesh for the optics, 220 bands, k·p interpolation between the k-points): 54 s on 16 vCPUs (AMD EPYC)."]}}